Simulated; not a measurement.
{"formula": "YCu2InO4", "space_group": "P-3m1", "property": "phonon spectrum", "method": {"name": "harmonic phonons by finite displacements in r²SCAN", "program": "The DFT code for the forces and phonopy 4.13 for the interpolation, with our own scripts for the force constants and sums", "known_error": "In our tests of r²SCAN on insulators without moments, the highest optical frequency at Γ, without any longitudinal shift, was typically 1.3% from the measured one (91 crystals) and the entropy at 298 K 1.2% (62), with nine in ten within about 6 and 4%, but one soft polar mode was 30% too low."}, "notes": ["The force constants are from frozen waves at 4 distinct wavevectors, on a superlattice that is at least 6 Å across.", "The LO–TO splitting is from Born charges and ε∞ found by perturbation theory with r²SCAN.", "On a superlattice under 10 Å across the displacements may be off by 5% or more, since it has few of the long waves on which they rest.", "The sums over the modes are given whether or not the crystal survives to each temperature, and leave out anharmonicity and thermal expansion.", "An instability between the calculated wavevectors could be missed, as could a weak one to a uniform strain.", "The Debye temperature is that of a Debye spectrum with the same mean frequency, and can lie far from the usual one, which rests on the sound waves.", "The dispersion's lines are in the reciprocal axes of the conventional cell, and run from Γ up to the wave that doubles the primitive cell. A point with * is interpolated, which is least sure for the lowest branches, and can make a real mode imaginary. At ζ = 0 the longitudinal modes have their shift for that direction. On a superlattice under 10 Å across, a low mode with * can be off by half or more, as one was in our test of HfVGe.", "The remaining notes are on the crystal's structure and ground state.", "r²SCAN binds monovalent Cu in oxides too weakly against divalent Cu and the metal, by about 0.1 eV for each Cu atom in our test against measurement. So it makes Cu₂O unstable against CuO and Cu, though the real one is stable.", "r²SCAN puts Cu's and Ag's filled d levels too high, so such a compound's gap is typically 0.8 to 1.5 eV too narrow, and can close."], "structure": {"cell": {"a": 3.428, "c": 11.42}, "sites": [["Y", "1a", 0, 0, 0], ["Cu", "2d", "1/3", "2/3", 0.2528], ["In", "1b", 0, 0, 0.5], ["O", "2d", "1/3", "2/3", 0.0942], ["O", "2d", "1/3", "2/3", 0.4124]], "relaxed_in": "r²SCAN", "starting_structure": "a calculated one from the Open Quantum Materials Database"}, "values": {"has_imaginary_modes": false, "highest_frequency_cm-1": 730, "optical_frequencies_at_gamma_cm-1": [37, 37, 108, 108, 128, 128, 180, 219, 261, 322, 322, 346, 346, 351, 351, 398, 398, 616, 666, 668, 730], "frequencies_at_zone_boundary_cm-1": {"A": [23, 23, 25, 25, 103, 108, 119, 119, 119, 119, 255, 276, 328, 328, 333, 333, 359, 359, 397, 397, 656, 668, 727, 728], "M": [50, 75, 79, 94, 95, 111, 131, 155, 178, 193, 253, 300, 315, 360, 367, 382, 396, 402, 436, 484, 599, 608, 647, 652], "L": [50, 64, 90, 92, 98, 108, 132, 153, 184, 187, 255, 301, 313, 366, 373, 373, 388, 404, 438, 484, 595, 614, 639, 657]}, "dispersion_cm-1": {"(ζ, 0, 0)": {"ζ = 0": [0, 0, 0, 37, 37, 108, 108, 128, 133, 180, 219, 261, 322, 323, 346, 346, 351, 398, 398, 478, 616, 666, 668, 730], "ζ = 1/8*": [26, 43, 71, 71, 101, 104, 107, 130, 147, 172, 220, 251, 317, 343, 349, 359, 372, 395, 398, 479, 616, 644, 660, 716], "ζ = 1/4*": [53, 73, 87, 93, 103, 108, 139, 147, 157, 205, 227, 241, 308, 359, 360, 369, 392, 392, 419, 482, 604, 630, 641, 688], "ζ = 3/8*": [66, 72, 84, 89, 98, 121, 125, 152, 175, 203, 238, 293, 302, 363, 367, 375, 393, 398, 434, 484, 597, 619, 638, 665], "ζ = 1/2": [50, 75, 79, 94, 95, 111, 131, 155, 178, 193, 253, 300, 315, 360, 367, 382, 396, 402, 436, 484, 599, 608, 647, 652]}, "(ζ, ζ, 0)": {"ζ = 0": [0, 0, 0, 37, 37, 108, 108, 128, 133, 180, 219, 261, 322, 323, 346, 346, 351, 398, 398, 478, 616, 666, 668, 730], "ζ = 1/6*": [59, 82, 87, 88, 102, 122, 141, 159, 160, 212, 219, 249, 319, 344, 364, 376, 390, 407, 423, 478, 599, 631, 634, 680], "ζ = 1/4*": [52, 71, 83, 90, 96, 113, 160, 172, 191, 218, 231, 284, 328, 359, 373, 381, 395, 408, 434, 463, 596, 613, 639, 657], "ζ = 1/3*": [18, 70, 86, 86, 90, 108, 171, 171, 214, 214, 266, 266, 336, 377, 380, 380, 401, 401, 431, 447, 602, 602, 645, 645], "ζ = 1/2": [50, 75, 79, 94, 95, 111, 131, 155, 178, 193, 253, 300, 315, 360, 367, 382, 396, 402, 436, 484, 599, 608, 647, 652]}, "(0, 0, ζ)": {"ζ = 0": [0, 0, 0, 37, 37, 108, 108, 128, 128, 180, 219, 289, 322, 322, 346, 346, 351, 351, 398, 398, 656, 668, 725, 730], "ζ = 1/8*": [6, 6, 27, 36, 36, 109, 109, 127, 127, 171, 226, 288, 323, 323, 343, 343, 353, 353, 398, 398, 656, 668, 725, 730], "ζ = 1/4*": [12, 12, 33, 33, 54, 112, 112, 125, 125, 152, 238, 284, 324, 324, 339, 339, 356, 356, 398, 398, 656, 668, 725, 729], "ζ = 3/8*": [18, 18, 29, 29, 80, 115, 115, 123, 123, 130, 250, 279, 326, 326, 335, 335, 358, 358, 397, 397, 656, 668, 726, 728], "ζ = 1/2": [23, 23, 25, 25, 103, 108, 119, 119, 119, 119, 255, 276, 328, 328, 333, 333, 359, 359, 397, 397, 656, 668, 727, 728]}}, "density_of_states": {"bin_width_cm-1": 40, "percent_of_modes": [1, 8, 16, 7, 8, 5, 3, 5, 5, 15, 7, 3, 1, 0, 3, 6, 7, 1, 0]}, "mean_frequency_cm-1": 305, "mean_frequency_by_element_cm-1": {"Y": 193, "Cu": 160, "In": 160, "O": 442}, "debye_temperature_of_the_mean_frequency_K": 585, "widest_gap_cm-1": 110, "branch_groups": [{"branches": 20, "range_cm-1": [0, 485], "kinetic_energy_percent": {"O": 42, "Cu": 28, "In": 15, "Y": 15}}, {"branches": 4, "range_cm-1": [595, 730], "kinetic_energy_percent": {"O": 89, "Cu": 10}}], "zero_point_energy_meV_per_atom": 56.7, "vibrational_free_energy_meV_per_atom": {"50 K": 56, "100 K": 54, "200 K": 41, "298 K": 20, "600 K": -83, "1000 K": -275}, "vibrational_entropy_J_per_K_mol_atoms": {"50 K": 2.6, "100 K": 7.6, "200 K": 16.9, "298 K": 24.3, "600 K": 39.7, "1000 K": 52.0}, "isochoric_heat_capacity_J_per_K_mol_atoms": {"50 K": 4.9, "100 K": 10.0, "200 K": 16.8, "298 K": 20.2, "600 K": 23.5, "1000 K": 24.4}, "isochoric_specific_heat_at_298_K_J_per_g_K": 0.409, "mean_on_site_force_constant_N_per_m": {"Y": 254, "Cu": 178, "In": 219, "O": 204}, "rms_displacement_along_one_axis_at_298_K_Å": {"Y": 0.089, "Cu": 0.113, "In": 0.077, "O": 0.084}, "rms_displacement_along_one_axis_at_0_K_Å": {"Y": 0.038, "Cu": 0.05, "In": 0.035, "O": 0.054}, "rms_displacement_by_axis_at_298_K_Å": {"Y": {"c": 0.129, "perpendicular to c": 0.06}, "Cu": {"c": 0.071, "perpendicular to c": 0.129}, "In": {"c": 0.09, "perpendicular to c": 0.07}, "O": {"c": 0.075, "perpendicular to c": 0.088}}}, "ground_state": {"method": "r²SCAN", "program": "dft", "energy_above_hull_meV_per_atom": 40, "magnetic_order": "none"}, "notes_on_the_results": {"notes": ["The optical frequencies at Γ are without the shift of the longitudinal modes, which takes none above the highest.", "The zone's boundary is listed only where a wave doubles the cell. The softest mode there has 64% of its kinetic energy on In, 19% on Cu and 17% on O, and moves the atoms mostly perpendicular to c."]}, "run_times": {"this_property": ["r²SCAN single point (8 atoms, 576 k-points): 12 s on 4 vCPUs (AMD EPYC).", "r²SCAN single point, 32 runs: from 11 s (8 atoms, 576 k-points) to 36 s (16 atoms, 288 k-points) on 16 vCPUs (AMD EPYC), summing to 12 min.", "r²SCAN DFPT permittivity and Born charges with their ground state (8 atoms, 225 k-points, further k-points of its own for the field's response): 21 s on 16 vCPUs (AMD EPYC).", "phonopy, phonon spectrum and thermal properties from given force constants (8 atoms): 2 s on 4 vCPUs (Intel Xeon).", "phonopy, phonon density of states from given force constants (8 atoms): 2 s on 4 vCPUs (Intel Xeon).", "phonopy, phonon dispersion from given force constants (8 atoms): 2 s on 4 vCPUs (Intel Xeon).", "Together these used 3.4 vCPU-hours."]}}